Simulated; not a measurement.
{"formula": "Ba2Pt6GaAl", "space_group": "R-3m", "property": "orbital make-up of the electronic states", "method": {"name": "r²SCAN, with Löwdin's projections of the states", "program": "our DFT code", "known_error": "In our tests on 61 crystals, our DFT code and VASP agreed within 0.05 eV on a centre and 1 point on a share nine times in ten, but another choice of orbitals often changes a share by 10 to 60% of itself, and typically moves a centre by 0.1 eV, or by 0.3 for an early metal's d and 0.7 for a metal's p."}, "notes": ["Our DFT code projects the states on free atoms' orbitals, made orthogonal by Löwdin's method, and our own script averages over energy, so counts and shares are approximate.", "A shell's centre is the mean energy of the middle 80% of its filled states, over all its element's atoms, and its marks are the means around their 10% and 90% points. Its count includes its share of the bonds, so a formally empty shell has one too.", "Energies are from the Fermi level, and states are counted down to −12 eV, or −17 for Ba 5p, Ga 4s, Ga 4p and Al 3p. A shell may have gaps between its marks, so its centre is a mean and needn't be a level. Weight in a distant band can pull a mark far out, and the centre too.", "Densities of states are of both spins, and are converged to about 5%, except beside narrow peaks and in dips. Those at the Fermi level are averaged over about 0.1 eV, so beside a steep edge they take in its tail.", "The rest of the states lies in shells that aren't named, such as most elements' outer s, or in no orbital, as between the atoms. Most metals' empty p shells aren't projected on, so their neighbours' counts and shares take in part of that weight.", "The empty d shell of Ba is projected on for the shares, and not for the counts.", "The d shell of Ba is wide enough to take in part of the neighbours' states, so its weight at the Fermi level can be too high.", "These states are calculated without spin–orbit coupling, which would split Ba 5p and Pt 5d."], "structure": {"cell": {"a": 6.79, "c": 16.43}, "sites": [["Ba", "6c", 0, 0, 0.206], ["Pt", "18h", 0.1321, 0.8679, 0.622], ["Ga", "3a", 0, 0, 0], ["Al", "3b", 0, 0, 0.5]], "relaxed_in": "r²SCAN", "starting_structure": "a calculated one from the Alexandria database"}, "values": {"filled_shells": {"Ba 5p": {"electrons_per_atom": 6.0, "centre_eV": -13.51, "lower_mark_eV": -13.7, "upper_mark_eV": -12.9}, "Pt 5d": {"electrons_per_atom": 9.2, "centre_eV": -2.97, "lower_mark_eV": -4.9, "upper_mark_eV": -1.3}, "Ga 4s": {"electrons_per_atom": 1.2, "centre_eV": -7.39, "lower_mark_eV": -9.1, "upper_mark_eV": -3.2}, "Ga 4p": {"electrons_per_atom": 2.4, "centre_eV": -3.59, "lower_mark_eV": -6.8, "upper_mark_eV": -0.9}, "Al 3p": {"electrons_per_atom": 2.3, "centre_eV": -3.29, "lower_mark_eV": -6.6, "upper_mark_eV": -0.7}}, "states_at_the_fermi_level_per_eV_per_atom": 0.18, "mean_states_per_eV_per_atom_in_ranges_from_the_fermi_level": {"−1.5 to 0 eV": 0.73, "−0.3 to 0 eV": 0.27, "0 to 0.3 eV": 0.15, "0 to 1.5 eV": 0.37}, "shares_at_the_fermi_level_percent": {"Pt 5d": 51, "Ba 5d": 12, "Ga 4p": 9, "Al 3p": 5, "the rest": 22}, "states_at_the_fermi_level_per_eV_per_atom_of_its_element": {"Ba 5d": 0.11, "Pt 5d": 0.15, "Ga 4s": 0.004, "Ga 4p": 0.17, "Al 3p": 0.093}}, "ground_state": {"method": "r²SCAN", "program": "our DFT code", "energy_above_hull_meV_per_atom": 76, "magnetic_order": "none"}, "notes_on_the_results": {"notes": ["Within 1.5 eV of the Fermi level the density of states, per eV and atom and averaged over about 0.1 eV, is highest (1.99) at the lower end of that range. Within 1.5 eV of the Fermi level it is lowest (0.14) at +0.10 eV."]}, "run_times": {"this_property": ["Our DFT code, r²SCAN single point with density of states, 2 runs (10 atoms, 7×7×7 k-mesh, 12×12×12 k-mesh for the density of states): 20 to 66 s each on 16 vCPUs.", "Of these, the runs added for the analysis of the shells (methods run: r²SCAN) used 5.3 vCPU-minutes.", "Of these, the runs added for the analysis of the Fermi level (methods run: r²SCAN) used 18 vCPU-minutes.", "A calculation may also rest on runs that weren't added for it."]}}